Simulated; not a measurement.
{"title": "Diffusion of Ge through Al₃Sc, by Al vacancies", "series": ["Ge in intermetallic compounds, on a host atom's site", "Guests in Al₃Sc, on the Al site"], "method": "Plane-wave PAW DFT in our DFT code, in a neutral periodic cell of the ideal crystal, of fixed size, at 0 K, with no zero-point energy or spin–orbit coupling. The learned potential PET-OMat-S 1.0 proposed starting structures, and gives none of the values. r²SCAN relaxed them with quicker settings: a 2×2×2 k-mesh, a smearing of 0.2 eV, coarser grids, larger cores for a host's late metals, and plane waves that fade out around 390 eV. r²SCAN's energies are single points at those structures, on a 6×6×6 mesh (interpolated from a coarser one) with that cutoff at 390 eV and a search for lower electronic and magnetic states, and are extrapolated from a smearing of 0.1 eV to none. PBEsol, RPBE and optB86b-vdW gave single points on the coarse mesh, with spin only where r²SCAN has moments and with those structures stretched to each one's own lattice, and take r²SCAN's correction for the mesh.", "search": "The potential found 8 forms and tried 22 paths between them. r²SCAN then made 8 relaxations, screened the saddles that could matter by single points, and made 5 climbing-image elastic bands, from bent starts. No saddle's vibrations were calculated. The search allows one vacancy, within 5.3 Å of the guest, and at most one host atom on a wrong site, so it leaves out clusters of vacancies. This is diffusion through the perfect lattice, while in a real film grain boundaries are often much faster.", "definitions": "The migration barrier is the highest saddle of the lowest path found on which the guest can travel without end, over the defect's lowest form. The pair has to travel as a whole, so the vacancy must also get round the guest, or leave it and come back. A binding energy is positive where the two attract. The activation energies are the highest saddle over the lone guest on its site, with and without the cost of making the vacancy, and hold at low temperature while few guests are paired. But where a vacancy costs less than the binding energy, most guests on these sites are paired in equilibrium, so the one with equilibrium vacancies counts from the pair, and equals the migration barrier. Clusters aren't allowed for. A guest that prefers another sort of site has to pay that difference too. A removed host atom goes to a reservoir at either of two limits. Each is where the host meets that pure element (face-centred cubic Al; hexagonal close-packed Sc) or, if that comes first, where the other element's vacancies cost nothing. Each method has its own limits, which are named as in r²SCAN. These are outer bounds, which ignore antisites, the host's other compounds and any that the guest would form. A relaxation volume is by how much the defect would swell a free crystal, and directions are on the conventional cell's three axes.", "known_errors": "Against measurements, the main method's activation energies with equilibrium vacancies, taken at a pure element's chemical potential or midway between the two and not at these records' narrower limits, were 51% off on average (2.25 eV, and at worst 101% too high, for Mo in MoSi₂) for 10 cases in TiC, ZrC, NbC, NiAl, MoSi₂, TiSi₂, CoSi₂ and TiN, and 9 were too high. That misses our mark for the values. The other functionals erred alike. The cell's size and the search's limits explain a part. The rest, which wasn't tested, is probably that real samples are off stoichiometry, and diffuse by clusters of defects or along boundaries. So diffusion in a real film may be many decades faster. The barrier wasn't checked apart from the other terms. In tests, a final mesh 1.6 times as dense moved 9 barriers by 0.01 eV on average (0.4% of their size, and 0.03 eV at most), and 21 vacancies' formation energies by 0.03 eV on average (1.4% of their size, and 0.13 eV at most). Cells of twice the size moved 14 barriers by 0.09 eV on average (3.0% of their size, and 0.39 eV at most), and 12 vacancies' formation energies by 0.07 eV on average (2.3% of their size, and 0.29 eV at most). VASP in our DFT code's place moved 7 barriers by 0.01 eV on average (0.3% of their size, and 0.02 eV at most), and 4 vacancies' formation energies by 0.01 eV on average (0.3% of their size, and 0.02 eV at most). The search can miss a lower path or form. Of 53 routes that a test searched again, twice as hard and with other potentials, 4 ended with a saddle or a resting form over 0.1 eV lower, and 2 with one that much higher, by up to 23% of the barrier. Binding energies are less sure in proportion. The denser mesh moved 7 of them by 0.03 eV on average (9% of their size, and 0.06 eV at most), and the larger cells moved 10 by 0.04 eV (10%, and 0.14 eV at most).", "host": {"name": "Al₃Sc", "structure": "Cu₃Au type", "space_group": "Pm-3m (221)", "r²SCAN lattice constants, Å": [4.087, 4.087, 4.087], "r²SCAN bulk modulus, GPa": 94, "supercell": "108 sites, at least 12.26 Å from their images", "formation energy, eV per atom": {"r²SCAN": -0.49, "PBEsol": -0.47, "RPBE": -0.44, "optB86b-vdW": -0.48}, "r²SCAN mean Bader charges, e": {"Al": -0.42, "Sc": 1.25}, "r²SCAN chemical potentials, in eV from the pure elements'": {"Al-rich": {"Al": 0.0, "Sc": -1.97}, "Sc-rich": {"Al": -0.66, "Sc": 0.0}}}, "values": {"migration barrier, eV": {"r²SCAN": 1.21, "PBEsol": 1.14, "RPBE": 1.05, "optB86b-vdW": 1.08}, "vacancy's formation energy, eV": {"against pure Al": {"r²SCAN": 1.51, "PBEsol": 1.57, "RPBE": 1.35, "optB86b-vdW": 1.45}, "Al-rich": {"r²SCAN": 1.51, "PBEsol": 1.57, "RPBE": 1.35, "optB86b-vdW": 1.45}, "Sc-rich": {"r²SCAN": 0.86, "PBEsol": 0.94, "RPBE": 0.76, "optB86b-vdW": 0.81}}, "activation energy with equilibrium vacancies, eV": {"Al-rich": {"r²SCAN": 2.45, "PBEsol": 2.47, "RPBE": 2.15, "optB86b-vdW": 2.29}, "Sc-rich": {"r²SCAN": 1.79, "PBEsol": 1.84, "RPBE": 1.57, "optB86b-vdW": 1.65}}, "binding energy of the lowest pair, eV": {"r²SCAN": 0.28, "PBEsol": 0.24, "RPBE": 0.24, "optB86b-vdW": 0.24}, "activation energy at a fixed concentration of vacancies, eV": {"r²SCAN": 0.93, "PBEsol": 0.9, "RPBE": 0.81, "optB86b-vdW": 0.83}, "r²SCAN binding energy of a pair 5.01 Å apart, partly with the quicker settings, eV": 0.06, "the path's highest hop that moves the guest": {"in which": "the guest moves 2.78 Å", "its top over the lowest pair, eV": {"r²SCAN": 0.95, "PBEsol": 0.94, "RPBE": 0.82, "optB86b-vdW": 0.87}}, "directions": "That barrier is for travel in all three dimensions.", "agreement": "r²SCAN, PBEsol, RPBE and optB86b-vdW put the migration barrier from 1.05 to 1.21 eV, a spread of 13% of r²SCAN's value."}, "rates": {"about": "Each is log₁₀ of a rate in s⁻¹, as ν exp(−E/kT) with that functional's energy. ν is 5.1 THz, the frequency in a sine-shaped well of the limiting hop's r²SCAN height, length and mass. That leaves out the entropy and the number of equivalent hops, which can add two or more decades, and an error of 0.1 eV is 0.75 decades at 400 °C.", "one pair's passages over the highest saddle": {"100 °C": {"r²SCAN": -3.6, "PBEsol": -2.7, "RPBE": -1.5, "optB86b-vdW": -1.8}, "400 °C": {"r²SCAN": 3.7, "PBEsol": 4.2, "RPBE": 4.8, "optB86b-vdW": 4.7}, "800 °C": {"r²SCAN": 7.0, "PBEsol": 7.3, "RPBE": 7.8, "optB86b-vdW": 7.7}}}, "the lowest form, in r²SCAN": {"form": "The guest is on a site of Al, 0.05 Å from its centre. Empty site: Al (2.8 Å from the guest).", "guest's nearest atoms' distances, Å": {"Sc": [2.81, 2.82, 2.86, 2.86], "Al": [2.88, 2.88, 2.93, 2.93, 2.95, 2.95, 2.96]}, "guest's Bader charge, e": -1.42, "guest's Bader volume, Å³": 25.9, "guest's moment, μB": 0.0, "relaxation volume, Å³": -2.4, "atoms around the guest (x y z from it, Å)": "Sc -2.00 -1.98 -0.05; Sc 2.00 -1.98 -0.05; Sc -2.01 2.04 -0.04; Sc 2.01 2.04 -0.04; Al -2.04 0.02 2.03; Al 2.04 0.02 2.03; Al 0.00 2.11 2.03; Al 0.00 -2.04 -2.11; Al -2.06 0.02 -2.12; Al 2.06 0.02 -2.11; Al 0.00 2.07 -2.11"}, "the highest saddle, in r²SCAN": {"on a hop in which": "an atom of Al moves 2.86 Å", "that atom's nearest atoms' distances, Å": {"Al": [2.52, 2.52, 2.87, 2.92], "Sc": [2.79, 2.79]}, "guest's nearest atoms' distances, Å": {"Sc": [2.83, 2.83, 2.88, 2.88], "Al": [2.89, 2.89, 2.89, 2.94, 2.94, 2.96, 2.96, 3.5]}, "guest's Bader charge, e": -1.38, "guest's Bader volume, Å³": 25.1, "guest's moment, μB": 0.0, "relaxation volume, Å³": 1.9, "atoms around the guest (x y z from it, Å)": "Sc 1.94 -2.06 0.04; Sc 1.94 2.06 0.04; Sc -2.07 2.00 0.02; Sc -2.07 -2.00 0.02; Al -0.04 2.05 -2.04; Al -0.04 -2.05 -2.04; Al 2.04 0.00 2.05; Al -0.05 2.05 2.10; Al -0.05 -2.06 2.10; Al -2.10 0.00 2.09; Al -2.14 0.00 -2.05; Al 3.24 0.00 -1.31"}, "path": {"about": "Energies here are r²SCAN's with the quicker settings, over form A, which is the lowest with the final ones. These hops can be repeated without end, and each round advances the guest by 2.36 Å along [1 -1 1] on average.", "forms": {"A": {"energy, eV": 0.0, "form": "The guest is on a site of Al, 0.05 Å from its centre. Empty site: Al (2.8 Å from the guest)."}, "B": {"energy, eV": 0.25, "form": "The guest is on a site of Al, 0.04 Å from its centre. Empty site: Al (4.0 Å from the guest)."}, "C": {"energy, eV": 0.18, "form": "The guest is on a site of Al, 0.06 Å from its centre. Empty site: Al (4.1 Å from the guest)."}}, "hops": [{"from": "A", "to": "B", "in which": "an atom of Al moves 2.86 Å", "top, eV": 1.2}, {"from": "B", "to": "A", "in which": "an atom of Al moves 2.86 Å", "top, eV": 1.2}, {"from": "A", "to": "C", "in which": "an atom of Al moves 2.8 Å", "top, eV": 1.09}, {"from": "C", "to": "A", "in which": "an atom of Al moves 2.8 Å", "top, eV": 1.09}, {"from": "A", "to": "A", "in which": "the guest moves 2.78 Å", "top, eV": 0.91}]}, "run_times": ["r²SCAN relaxation of the perfect supercell, in our DFT code (108 atoms): 33 s on 16 vCPUs (AMD EPYC).", "r²SCAN single points at the full cutoff, on the fine mesh with a search for lower electronic states, and on the coarse mesh, in our DFT code, 9 runs (107 to 108 atoms): 281 to 717 s each on 16 vCPUs (AMD EPYC, Intel Xeon, Intel Xeon 6975P-C).", "single points in PBEsol, RPBE, optB86b-vdW, in our DFT code, 4 runs (107 to 108 atoms): 71 to 562 s each on 8 vCPUs (AMD EPYC).", "relaxations of a reference crystal or molecule in each functional, in our DFT code, 8 runs (1 to 8 atoms): 5 to 22 s each on 8 vCPUs (AMD EPYC, Intel Xeon).", "a search for forms and paths with the learned potential PET-OMat-S 1.0, which only proposes structures (107 atoms): 125 s on 8 vCPUs (Intel Xeon).", "a stretch of the search for the lowest path, which is many r²SCAN relaxations and elastic bands, in our DFT code (107 atoms): 605 s on 16 vCPUs (AMD EPYC).", "a search for single sites' forms with the learned potential PET-OMat-S 1.0, which only proposes structures, 2 runs (107 to 108 atoms): 48 to 114 s each on 4 vCPUs (AMD EPYC, Intel Xeon).", "r²SCAN relaxations of one site, in our DFT code, 2 runs (107 to 108 atoms): 29 to 89 s each on 8 vCPUs (AMD EPYC)."]}